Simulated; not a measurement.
{"formula": "Zn2TiO4", "space_group": "P4_322", "property": "point defect", "of": {"defect": "Nb on Ti's site"}, "method": {"name": "HSE06 supercell at one k-point, with the atoms held where r²SCAN left them after a search in PBEsol, and corrected for its size", "program": "VASP 6.6.1, with our DFT code for the band gap and the permittivities, and pydefect 0.10.1 for the correction", "known_error": "Twenty donors' levels were 0.13 eV from measured ones on average, but the eight deeper than 0.1 eV were 0.3 off and the worst 1.2."}, "notes": ["Charges from +1 to −1 were calculated, in a supercell of 112 atoms whose images lie 11.9 Å apart. There, at one mean-value k-point, away from Γ, VASP relaxed ten defect structures with PBEsol, and then, with r²SCAN, the best at each charge that the defect held. A relaxation stops, often at its first step in the second functional, once it is predicted to gain under 4 meV more in the first or 8 meV in the second, and that gain is counted. One that runs out of steps may have up to 50 meV left. The size correction (after Kumagai and Oba) uses a static permittivity of 20 to 27 by axis.", "Only the nearest neighbours are listed, so longer bonds may be left out.", "In such a compound of Ti, HSE06's gap may be too wide as well as too narrow, and the levels' depths err with it.", "The remaining notes are on the crystal's structure and ground state.", "The gap in r²SCAN is typically 20 to 30% too narrow, by our tests."], "caution": "Some of these results are doubtful; see the notes after them.", "values": {"host_band_gap_eV": 4.16, "stable_charges": [1, 0], "further_charges_may_be_stable": true, "transition_levels": [{"charges": "+1/0", "above_valence_band_eV": 3.55, "below_conduction_band_eV": 0.61}]}, "structure": {"cell": {"a": 5.999, "c": 8.38}, "sites": [["Zn", "4a", 0, 0.2432, 0], ["Zn", "4c", 0.2534, 0.2534, 0.625], ["Ti", "4b", 0.5, 0.2376, 0], ["O", "8d", 0.0244, 0.2646, 0.2503], ["O", "8d", 0.265, 0.4844, 0.0168]], "relaxed_in": "r²SCAN", "starting_structure": "a measured one from the Crystallography Open Database"}, "ground_state": {"method": "r²SCAN", "program": "our DFT code", "energy_above_hull_meV_per_atom": 13, "magnetic_order": "none"}, "notes_on_the_results": {"notes": ["VASP then ran HSE06 on two of the defect's structures and on the perfect cell, with the atoms held. Those are the states that were stable in r²SCAN or might become so, with any other spin that lay lowest in PBEsol but that neither of the two could hold, and the hybrid hasn't tested any other charge. The valence-band top is the perfect cell's highest level, moved by r²SCAN's step from its k-point to the true top, and the gap of 4.2 eV is HSE06's by our DFT code.", "As the Fermi level rises through the gap, the defect's charge goes from +1 to 0. (+1/0) lies 3.55 eV above the valence-band top and 0.61 eV below the conduction-band bottom. No negative state was found to be stable in the gap (but no starting structure put a second electron into the first one's distortion).", "Counting from the valence-band top, the study from r²SCAN's energies, in the same gap, has (+1/0) at 3.52 eV. That study's energy at a charge of 0 isn't plain r²SCAN's, whose self-interaction tends to spread a carrier. The trapped electron's energy is taken from its orbital, as calculated in the same structure without that carrier.", "At a charge of +1, it has 6 O at 1.96 to 2.07 Å, where Ti had 6 O at 1.91 to 2.05 Å. At a charge of 0, with one unpaired electron and 90% of the atoms' spin on one Nb and one Ti, it has 6 O at 1.96 to 2.09 Å, where Ti had 6 O at 1.91 to 2.05 Å.", "With self-interaction taken out, the study in r²SCAN traps an electron 0.64 eV from the conduction-band bottom, at a charge of 0. Methods can differ by half an eV or more on such a carrier, even on one structure.", "Where Nb has a partly filled d or f shell, its levels are less sure, since its structures and spins come from semilocal functionals, and a hybrid too can misplace such a shell. At a charge of −1 the extra electrons spread widely from each of the search's usual starting structures that settled in PBEsol, whose conduction band lies too low. So four distorted starting structures were relaxed again at a k-point where that band lies 0.16 eV higher. None gave a settled structure with those electrons localised in the gap. A DX centre isn't ruled out."]}, "run_times": {"this_property": ["Our DFT code, r²SCAN single point (28 atoms, 36 k-points): 11 s on 4 vCPUs (AMD EPYC 9R45).", "Our DFT code, HSE06 single point with band energies (28 atoms, 32 k-points, bands at 3 k-points): 2.1 min on 16 vCPUs (AMD EPYC).", "Our DFT code, r²SCAN single point with band energies (28 atoms, 64 k-points, bands at 4 k-points): 30 s on 4 vCPUs (AMD EPYC).", "Our DFT code, r²SCAN DFPT Γ-point phonons, permittivity and Born charges with their ground state (28 atoms, 64 k-points, further k-points of its own for the field's response): 11 min on 4 vCPUs (Intel Xeon Platinum 8259CL).", "pydefect, finite-size charge corrections, 16 runs: 2 to 4 s each on 4 vCPUs (AMD EPYC), summing to 39 s.", "Its runs, timed or not, include those on the perfect crystal, and the semilocal search for the defect's structures."]}}